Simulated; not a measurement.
{"formula": "C12H26Cl2N2O2", "space_group": "P-1", "property": "electric field gradients and quadrupole couplings", "method": {"name": "r²SCAN+rVV10", "program": "dft", "known_error": "In our tests on 74 crystals, 83 quadrupole couplings of various elements lay typically 10% from the measured ones, and within 25% four times in five, though small ones can be far off."}, "notes": ["The gradients are for atoms at rest. Vzz is the tensor's principal value of largest size. A coupling is the size of eQVzz/h, for the isotope's tabulated quadrupole moment Q (Stone, IAEA, INDC(NDS)-0833, 2021). A site's number counts its element's sites in the structure's order.", "Our tests had no ²H, and no ¹⁴N in a molecule. Where water or a CH₃, NH₃ or NH₄ group turns, a measured coupling is an average, and can be far smaller.", "The remaining notes are on the crystal's structure and ground state.", "In a crystal of molecules, the gap in r²SCAN+rVV10 was typically 35 to 45% narrower than by G₀W₀ in our tests."], "caution": "Some of these results are doubtful; see the notes after them.", "values": {"sites": {"C1": {"Vzz_1e21_V_per_m2": 3.45, "asymmetry": 0.38}, "C2": {"Vzz_1e21_V_per_m2": 0.77, "asymmetry": 0.61}, "C3": {"Vzz_1e21_V_per_m2": 3.83, "asymmetry": 0.2}, "C4": {"Vzz_1e21_V_per_m2": 1.06, "asymmetry": 0.83}, "C5": {"Vzz_1e21_V_per_m2": -0.83, "asymmetry": 0.86}, "C6": {"Vzz_1e21_V_per_m2": 3.06, "asymmetry": 0.2}, "H1": {"Vzz_1e21_V_per_m2": 2.77, "asymmetry": 0.03, "isotope": "2H", "quadrupole_coupling_size_MHz": 0.191, "highest_NQR_line_MHz": 0.145}, "H2": {"Vzz_1e21_V_per_m2": 2.64, "asymmetry": 0.07, "isotope": "2H", "quadrupole_coupling_size_MHz": 0.183, "highest_NQR_line_MHz": 0.14}, "H3": {"Vzz_1e21_V_per_m2": 2.55, "asymmetry": 0.05, "isotope": "2H", "quadrupole_coupling_size_MHz": 0.176, "highest_NQR_line_MHz": 0.134}, "H4": {"Vzz_1e21_V_per_m2": 2.8, "asymmetry": 0.02, "isotope": "2H", "quadrupole_coupling_size_MHz": 0.194, "highest_NQR_line_MHz": 0.146}, "H5": {"Vzz_1e21_V_per_m2": 2.75, "asymmetry": 0.08, "isotope": "2H", "quadrupole_coupling_size_MHz": 0.19, "highest_NQR_line_MHz": 0.146}, "H6": {"Vzz_1e21_V_per_m2": 2.76, "asymmetry": 0.03, "isotope": "2H", "quadrupole_coupling_size_MHz": 0.191, "highest_NQR_line_MHz": 0.144}, "H7": {"Vzz_1e21_V_per_m2": 2.67, "asymmetry": 0.07, "isotope": "2H", "quadrupole_coupling_size_MHz": 0.185, "highest_NQR_line_MHz": 0.142}, "H8": {"Vzz_1e21_V_per_m2": 2.67, "asymmetry": 0.02, "isotope": "2H", "quadrupole_coupling_size_MHz": 0.184, "highest_NQR_line_MHz": 0.139}, "H9": {"Vzz_1e21_V_per_m2": 2.81, "asymmetry": 0.03, "isotope": "2H", "quadrupole_coupling_size_MHz": 0.194, "highest_NQR_line_MHz": 0.147}, "H10": {"Vzz_1e21_V_per_m2": 2.22, "asymmetry": 0.05, "isotope": "2H", "quadrupole_coupling_size_MHz": 0.153, "highest_NQR_line_MHz": 0.117}, "H11": {"Vzz_1e21_V_per_m2": 3.45, "asymmetry": 0.17, "isotope": "2H", "quadrupole_coupling_size_MHz": 0.239, "highest_NQR_line_MHz": 0.189}, "H12": {"Vzz_1e21_V_per_m2": 2.8, "asymmetry": 0.01, "isotope": "2H", "quadrupole_coupling_size_MHz": 0.194, "highest_NQR_line_MHz": 0.146}, "H13": {"Vzz_1e21_V_per_m2": 2.53, "asymmetry": 0.04, "isotope": "2H", "quadrupole_coupling_size_MHz": 0.175, "highest_NQR_line_MHz": 0.133}, "O": {"Vzz_1e21_V_per_m2": -16.8, "asymmetry": 0.89, "isotope": "17O", "quadrupole_coupling_size_MHz": 10.4, "highest_NQR_line_MHz": 2.8}, "N": {"Vzz_1e21_V_per_m2": 2.36, "asymmetry": 0.97, "isotope": "14N", "quadrupole_coupling_size_MHz": 1.17, "highest_NQR_line_MHz": 1.16}, "Cl": {"Vzz_1e21_V_per_m2": 1.53, "asymmetry": 0.62, "Vzz_axis": "at 31° to the line to its nearest atom, an H", "isotope": "35Cl", "quadrupole_coupling_size_MHz": 3.03, "highest_NQR_line_MHz": 1.61}}}, "structure": {"cell": {"a": 5.702, "b": 7.066, "c": 9.888, "alpha": 104.45, "beta": 95.24, "gamma": 110.03}, "sites": [["C", "2i", 0.0167, 0.035, 0.4338], ["C", "2i", 0.1286, 0.8956, 0.8467], ["C", "2i", 0.1198, 0.7544, 0.7009], ["C", "2i", 0.1654, 0.7666, 0.946], ["C", "2i", 0.2954, 0.6224, 0.8693], ["C", "2i", 0.3268, 0.6707, 0.7276], ["H", "2i", 0.0194, 0.3307, 0.0385], ["H", "2i", -0.0225, 0.9, 0.3405], ["H", "2i", 0.0633, 0.3782, 0.3394], ["H", "2i", 0.0424, 0.0688, 0.1464], ["H", "2i", 0.1674, 0.7617, 0.4955], ["H", "2i", 0.1726, 0.4564, 0.8456], ["H", "2i", 0.2088, 0.1491, 0.4454], ["H", "2i", 0.291, 0.0457, 0.8709], ["H", "2i", 0.2754, 0.8677, 0.0511], ["H", "2i", 0.3475, 0.9865, 0.6225], ["H", "2i", 0.422, 0.4381, 0.6327], ["H", "2i", 0.4773, 0.6466, 0.9314], ["H", "2i", 0.5127, 0.7993, 0.741], ["O", "2i", 0.2966, 0.4975, 0.6096], ["N", "2i", 0.1662, 0.8646, 0.5902], ["Cl", "2i", 0.3596, 0.7269, 0.3004]], "relaxed_in": "r²SCAN+rVV10", "starting_structure": "a measured one from the Crystallography Open Database"}, "ground_state": {"method": "r²SCAN+rVV10", "program": "dft", "energy_above_hull_meV_per_atom": 115, "magnetic_order": "none"}, "notes_on_the_results": {"notes": ["By Löwdin's projections, Cl's p orbital along the axis of Vzz holds 1.86 electrons, and the two across it 1.91 each on average. These counts move charge from anions to cations, so they compare only between sites with like neighbours, and to about 0.03 electron. In our tests an imbalance of under 0.2 electron followed the gradient poorly.", "Where the asymmetry is near 1, Vzz's sign and axis say little."]}, "run_times": {"this_property": ["r²SCAN+rVV10 single point with electric field gradients (44 atoms, 120 k-points): 12 s on 16 vCPUs (AMD EPYC).", "r²SCAN+rVV10 single point (44 atoms, 120 k-points): 21 s on 16 vCPUs (AMD EPYC).", "Together these used 8.8 vCPU-minutes."]}}